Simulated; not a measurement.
{"fragment": "CCO", "formula": "C2O", "face": "Ru(10-15)", "about": "Part of a network of reactions for the thermal atomic layer deposition of Ru on itself. The slab was cut from the crystal at rev-vdW-DF2's lattice (a = 2.711, c = 4.276 Å), and is 7.2 Å thick, with its lowest 50% of atoms held. It has narrow (0001) terraces, between steps of both close-packed sorts. In rev-vdW-DF2's tests of this slab with Cl, CO and an adatom, a finer k-mesh than the energies' moved an energy of adsorption by up to 0.01 eV (0.6%), a wider cell (where the site was the same) by 0.01 eV (0.6%), and more held layers by 0.13 eV (7.0%), where the percentages are of those energies' mean size.", "method": "Plane-wave PAW DFT. rev-vdW-DF2 made the structures and vibrations, from starts that learned potentials proposed, and r²SCAN+rVV10, optB88-vdW and RPBE are single points on those structures. optB88-vdW is close kin to rev-vdW-DF2, so their agreement shows little, and RPBE has no dispersion, so it binds large fragments too weakly. A star marks what is adsorbed. Each fragment is alone in its cell on a clean face, where a film that grows is crowded and rough. Energies are electronic, with no zero-point energy unless they say so. The slab is Ru80, with its lowest 40 atoms held, in a cell of 1.35 nm² by 22.5 Å, with a dipole correction. Its k-mesh is 2×2 shifted for structures and 3×3 for energies, which are extrapolated from a Gaussian smearing of 0.2 eV. Each energy had a search for lower electronic states. rev-vdW-DF2's also tested for a magnet, and the other methods have spin only where it found one. Free molecules and solids were relaxed in rev-vdW-DF2 too, in cells and meshes of their own, and each method has one cutoff for them and the slab. Atoms count as bonded within 1.22 times the sum of their covalent radii plus 0.1 Å, and hollows of different stacking aren't told apart. Wavenumbers are with the slab held still, so by the reduced mass the stretch of a bond to one of its atoms is too low, by up to about half where that atom is much the lighter.", "search": "The learned potential PET-MAD relaxed 112 starts, which were made by docking it at random sites. It then tried 64 changes to the lowest. Another learned potential relaxed 144 more starts. DFT relaxed 5 of the proposed structures.", "known_errors": ["Against 9 binding energies of H, O and small molecules on Ru, Rh and Ir, derived from measurements, the mean absolute error was 0.33 eV (29% of the mean size) in rev-vdW-DF2, 0.49 (43%) in r²SCAN+rVV10, 0.33 (29%) in optB88-vdW and 0.29 (25%) in RPBE. In rev-vdW-DF2, all of them were too strong. RPBE's error is mostly that of NH₃ and two alkanes, which it binds too weakly or not at all. In rev-vdW-DF2, 7 differences between them of over 0.2 eV (0.61 on average) were 25% off, and 100% had the right sign. So rev-vdW-DF2 missed our pass mark (0.2 eV and 25%, with differences under 50% off and 85% right in sign). Trends between faces are barely tested. No measured case had a halogen, a precursor or a large ligand, or was on Mo or a compound.", "No measured case had B, Si, P, a bare cluster or a C–C scission, and the error in an energy of formation grows with each atom.", "A random 75 early fragments were searched again, about three times as hard and from another seed. In rev-vdW-DF2 that found a state over 0.1 eV lower (3% of a mean formation energy) in 6 of them, by at most 0.8 eV. The larger ones among them had had about 50 to 65 starts on PET-MAD, where later ones have 112."], "formation_energy_eV": {"reaction": "2 CH4(g) + H2O(g) → CCO* + 5 H2(g)", "rev-vdW-DF2": 2.08, "r²SCAN+rVV10": 2.31, "optB88-vdW": 2.15, "RPBE": 3.03, "range": "0.95 eV, 40% of their mean size (0.23 eV without RPBE)", "signs": "agree"}, "in_rev-vdW-DF2": {"bonded": "C to 3 Ru; C to 2 Ru; O to 1 Ru", "bonds_to_the_slab_Å": {"C1–Ru(s)": [2.0, 2.05, 2.08], "C2–Ru(s)": [2.08, 2.21], "O3–Ru(s)": [2.13]}, "own_bonds_Å": {"C1–C2": 1.43, "C2–O3": 1.29}, "bader_charge_e": -1.0, "bader_charges_e": {"C1": -0.5, "C2": 0.49, "O3": -1.0}, "work_function_eV": {"clean": 4.87, "with_it": 5.08}, "d_band_centre_of_the_bonded_atoms_when_clean_eV": -1.45, "largest_move_of_a_slab_atom_Å": 0.14, "wavenumbers_cm-1": "159 268 289 355 404 443 641 990 1308", "poses_and_their_eV_above_it_on_the_structures_mesh": [["C to 3 Ru; C to 2 Ru; O to 1 Ru", 0.0], ["C to 4 Ru", 0.26], ["C to 4 Ru; C to 1 Ru", 0.28]], "structure_Å": "C1 0.00 0.00 -0.05; C2 1.20 0.10 0.72; O3 1.71 -0.63 1.65; Ru(s) 0.22 1.41 -1.52; Ru(s) 0.53 -1.40 -1.50; Ru(s) -1.90 -0.25 -0.63; Ru(s) 2.45 1.56 -0.09; Ru(s) 2.86 -1.14 -0.06"}, "run_times": ["a search for a fragment's poses with the learned potential PET-MAD (83 atoms): 474 s on 16 vCPUs (Intel Xeon).", "relaxations with a learned potential, and not DFT (83 atoms): 19 s on one shared H100.", "rev-vdW-DF2 relaxation of a slab, 6 runs (80 to 83 atoms): 45 to 534 s each on 16 vCPUs (AMD EPYC, Intel Xeon).", "rev-vdW-DF2 single point on a slab, with a search for lower electronic states, 3 runs (80 to 83 atoms): 29 to 1,042 s each on 16 vCPUs (AMD EPYC, Intel Xeon).", "r²SCAN+rVV10 single point on a slab, with a search for lower electronic states, 2 runs (80 to 83 atoms): 156 to 658 s each on 16 vCPUs (AMD EPYC, Intel Xeon).", "optB88-vdW single point on a slab, with a search for lower electronic states, 2 runs (80 to 83 atoms): 54 to 87 s each on 16 vCPUs (AMD EPYC, Intel Xeon).", "RPBE single point on a slab, with a search for lower electronic states, 2 runs (80 to 83 atoms): 37 to 94 s each on 16 vCPUs (AMD EPYC, Intel Xeon).", "rev-vdW-DF2 force constants of an adsorbate by finite differences in the DFT code (83 atoms): 382 s on 16 vCPUs (AMD EPYC)."]}